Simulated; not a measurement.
{"series": "Responses to fields and strains: HfO2 with n In on cation sites and n Ta on cation sites, in a cell of 32 formula units, stress-free", "what_changes": "the number n", "about": "These values are gathered from the members' own records, and the series may have further members that aren't given here. A pair of members is compared in the methods that have both. The methods disagree on it if two put it in opposite orders, each by more than any stated margin, and it's otherwise too close to tell if one is within that margin. Signs are counted likewise. A percentage is null where the mean size is within the margin. Agreement between methods doesn't show that they're right.", "quantities": [{"quantity": "the polar phase's mean static permittivity", "methods_and_checks": ["DFT, for one domain at 0 K, from structures that the learned potential PET-MAD proposed. Each functional has its own relaxations. Against measurements, the static permittivity of stress-free cells in r²SCAN+rVV10 had errors of −31 to +145% (8 values) in HfO2 and its alloys and −11 to +27% (6 values) in ZrO2 and its alloys."], "members": [{"member": "n = 0 (Hf32O64)", "r²SCAN+rVV10": 20.9, "r²SCAN": 21.6, "PBEsol": 22.3, "LDA": 21.1, "HSE06": 20.8}, {"member": "n = 1 (Hf30InTaO64)", "r²SCAN+rVV10": 21.2, "r²SCAN": 21.9, "PBEsol": 22.5, "LDA": 21.3, "HSE06": 21.1}, {"member": "n = 2 (Hf28In2Ta2O64)", "r²SCAN+rVV10": 21.3, "r²SCAN": 22.1, "PBEsol": 22.7, "LDA": 21.5, "HSE06": 21.3}, {"member": "n = 4 (Hf24In4Ta4O64)", "r²SCAN+rVV10": 21.9, "r²SCAN": 22.8, "PBEsol": 23.4, "LDA": 22.0, "HSE06": 22.2}], "agreement": {"margin": 0.2, "all methods": {"on_each_member's_sign": {"agree": 4, "disagree": 0}, "on_each_pair's_order": {"agree": 4, "disagree": 0, "too_close_to_tell": 2}}, "r²SCAN against r²SCAN+rVV10": {"on_each_member's_sign": {"agree": 4, "disagree": 0}, "on_each_pair's_order": {"agree": 5, "disagree": 0, "too_close_to_tell": 1}, "mean_difference": 0.775, "mean_absolute_difference_as_percent_of_the_mean_size": 3.6, "mean_absolute_difference_in_changes_between_members_as_percent_of_their_mean_size": 22.6}, "PBEsol against r²SCAN+rVV10": {"on_each_member's_sign": {"agree": 4, "disagree": 0}, "on_each_pair's_order": {"agree": 4, "disagree": 0, "too_close_to_tell": 2}, "mean_difference": 1.4, "mean_absolute_difference_as_percent_of_the_mean_size": 6.6, "mean_absolute_difference_in_changes_between_members_as_percent_of_their_mean_size": 19.4}, "LDA against r²SCAN+rVV10": {"on_each_member's_sign": {"agree": 4, "disagree": 0}, "on_each_pair's_order": {"agree": 4, "disagree": 0, "too_close_to_tell": 2}, "mean_difference": 0.15, "mean_absolute_difference_as_percent_of_the_mean_size": 0.7, "mean_absolute_difference_in_changes_between_members_as_percent_of_their_mean_size": 12.9}, "HSE06 against r²SCAN+rVV10": {"on_each_member's_sign": {"agree": 4, "disagree": 0}, "on_each_pair's_order": {"agree": 5, "disagree": 0, "too_close_to_tell": 1}, "mean_difference": 0.025, "mean_absolute_difference_as_percent_of_the_mean_size": 0.6, "mean_absolute_difference_in_changes_between_members_as_percent_of_their_mean_size": 41.9}}}, {"quantity": "the polar phase's e33, in C/m²", "methods_and_checks": ["DFT, for one domain at 0 K, from structures that the learned potential PET-MAD proposed. Each functional has its own relaxations. Signs are for an axis along the polarisation, as counted from the fluorite structure. This quantity wasn't checked against measurements in HfO2 or ZrO2."], "members": [{"member": "n = 0 (Hf32O64)", "r²SCAN+rVV10": -1.4, "r²SCAN": -1.27, "PBEsol": -1.34, "LDA": -1.47, "HSE06": -1.3}, {"member": "n = 1 (Hf30InTaO64)", "r²SCAN+rVV10": -1.4, "r²SCAN": -1.3, "PBEsol": -1.34, "LDA": -1.47, "HSE06": -1.33}, {"member": "n = 2 (Hf28In2Ta2O64)", "r²SCAN+rVV10": -1.42, "r²SCAN": -1.33, "PBEsol": -1.37, "LDA": -1.48, "HSE06": -1.37}, {"member": "n = 4 (Hf24In4Ta4O64)", "r²SCAN+rVV10": -1.53, "r²SCAN": -1.51, "PBEsol": -1.49, "LDA": -1.58, "HSE06": -1.6}], "agreement": {"margin": 0.015, "all methods": {"on_each_member's_sign": {"agree": 4, "disagree": 0}, "on_each_pair's_order": {"agree": 3, "disagree": 0, "too_close_to_tell": 3}}, "r²SCAN against r²SCAN+rVV10": {"on_each_member's_sign": {"agree": 4, "disagree": 0}, "on_each_pair's_order": {"agree": 5, "disagree": 0, "too_close_to_tell": 1}, "mean_difference": 0.085, "mean_absolute_difference_as_percent_of_the_mean_size": 5.9, "mean_absolute_difference_in_changes_between_members_as_percent_of_their_mean_size": 82.9}, "PBEsol against r²SCAN+rVV10": {"on_each_member's_sign": {"agree": 4, "disagree": 0}, "on_each_pair's_order": {"agree": 5, "disagree": 0, "too_close_to_tell": 1}, "mean_difference": 0.0525, "mean_absolute_difference_as_percent_of_the_mean_size": 3.7, "mean_absolute_difference_in_changes_between_members_as_percent_of_their_mean_size": 17.1}, "LDA against r²SCAN+rVV10": {"on_each_member's_sign": {"agree": 4, "disagree": 0}, "on_each_pair's_order": {"agree": 3, "disagree": 0, "too_close_to_tell": 3}, "mean_difference": -0.0625, "mean_absolute_difference_as_percent_of_the_mean_size": 4.3, "mean_absolute_difference_in_changes_between_members_as_percent_of_their_mean_size": 17.1}, "HSE06 against r²SCAN+rVV10": {"on_each_member's_sign": {"agree": 4, "disagree": 0}, "on_each_pair's_order": {"agree": 5, "disagree": 0, "too_close_to_tell": 1}, "mean_difference": 0.0375, "mean_absolute_difference_as_percent_of_the_mean_size": 5.0, "mean_absolute_difference_in_changes_between_members_as_percent_of_their_mean_size": 129.3}}}, {"quantity": "the polar phase's d33 with its plane clamped, in pm/V", "methods_and_checks": ["DFT, for one domain at 0 K, from structures that the learned potential PET-MAD proposed. Each functional has its own relaxations. Signs are for an axis along the polarisation, as counted from the fluorite structure. This quantity wasn't checked against measurements in HfO2 or ZrO2."], "members": [{"member": "n = 0 (Hf32O64)", "r²SCAN+rVV10": -3.42, "r²SCAN": -3.1, "PBEsol": -3.42, "LDA": -3.64, "HSE06": -3.11}, {"member": "n = 1 (Hf30InTaO64)", "r²SCAN+rVV10": -3.48, "r²SCAN": -3.2, "PBEsol": -3.49, "LDA": -3.68, "HSE06": -3.23}, {"member": "n = 2 (Hf28In2Ta2O64)", "r²SCAN+rVV10": -3.57, "r²SCAN": -3.33, "PBEsol": -3.6, "LDA": -3.76, "HSE06": -3.39}, {"member": "n = 4 (Hf24In4Ta4O64)", "r²SCAN+rVV10": -3.96, "r²SCAN": -3.91, "PBEsol": -4.06, "LDA": -4.11, "HSE06": -4.13}], "agreement": {"margin": 0.05, "all methods": {"on_each_member's_sign": {"agree": 4, "disagree": 0}, "on_each_pair's_order": {"agree": 5, "disagree": 0, "too_close_to_tell": 1}}, "r²SCAN against r²SCAN+rVV10": {"on_each_member's_sign": {"agree": 4, "disagree": 0}, "on_each_pair's_order": {"agree": 6, "disagree": 0}, "mean_difference": 0.222, "mean_absolute_difference_as_percent_of_the_mean_size": 6.2, "mean_absolute_difference_in_changes_between_members_as_percent_of_their_mean_size": 49.7}, "PBEsol against r²SCAN+rVV10": {"on_each_member's_sign": {"agree": 4, "disagree": 0}, "on_each_pair's_order": {"agree": 6, "disagree": 0}, "mean_difference": -0.035, "mean_absolute_difference_as_percent_of_the_mean_size": 1.0, "mean_absolute_difference_in_changes_between_members_as_percent_of_their_mean_size": 18.7}, "LDA against r²SCAN+rVV10": {"on_each_member's_sign": {"agree": 4, "disagree": 0}, "on_each_pair's_order": {"agree": 5, "disagree": 0, "too_close_to_tell": 1}, "mean_difference": -0.19, "mean_absolute_difference_as_percent_of_the_mean_size": 5.3, "mean_absolute_difference_in_changes_between_members_as_percent_of_their_mean_size": 12.9}, "HSE06 against r²SCAN+rVV10": {"on_each_member's_sign": {"agree": 4, "disagree": 0}, "on_each_pair's_order": {"agree": 6, "disagree": 0}, "mean_difference": 0.142, "mean_absolute_difference_as_percent_of_the_mean_size": 6.3, "mean_absolute_difference_in_changes_between_members_as_percent_of_their_mean_size": 88.3}}}, {"quantity": "the tetragonal phase's mean static permittivity", "methods_and_checks": ["DFT, for one domain at 0 K, from structures that the learned potential PET-MAD proposed. Each functional has its own relaxations. Against measurements, the static permittivity of stress-free cells in r²SCAN+rVV10 had errors of −31 to +145% (8 values) in HfO2 and its alloys and −11 to +27% (6 values) in ZrO2 and its alloys."], "members": [{"member": "n = 0 (Hf32O64)", "r²SCAN+rVV10": 79.6, "r²SCAN": 122.1, "PBEsol": 85.4, "LDA": 56.2, "HSE06": 81.3}, {"member": "n = 1 (Hf30InTaO64)", "note": "In r²SCAN, PBEsol and HSE06 the tetragonal cell has distorted with the cell's own period, and only 27 to 33% of the Hf and Zr that could have eight bonds keep them. That can halve its permittivity. The other methods are in a less distorted form. In r²SCAN+rVV10 the tetragonal cell would deform if it were wholly free, so its permittivity is only that of a held cell. The other methods weren't tested for that. The tetragonal phase's ions don't respond linearly to fields of ±1 MV/cm in r²SCAN+rVV10, so its linear values may hold only for much smaller ones. The tetragonal phase's atoms moved further after its cell was relaxed, which leaves a stress of 2.3 GPa in PBEsol.", "PBEsol": 37.9, "LDA": 83.2, "HSE06": 30.6}, {"member": "n = 2 (Hf28In2Ta2O64)", "note": "In every method the tetragonal cell has distorted with the cell's own period, and only 43 to 79% of the Hf and Zr that could have eight bonds keep them. That can halve its permittivity.", "r²SCAN+rVV10": 54.5, "r²SCAN": 62.0, "PBEsol": 61.4, "LDA": 49.6, "HSE06": 50.5}, {"member": "n = 4 (Hf24In4Ta4O64)", "note": "In every method the tetragonal cell has distorted with the cell's own period, and only 33 to 62% of the Hf and Zr that could have eight bonds keep them. That can halve its permittivity.", "r²SCAN+rVV10": 54.9, "r²SCAN": 57.3, "PBEsol": 60.8, "LDA": 39.5}]}, {"quantity": "the monoclinic phase's mean static permittivity", "methods_and_checks": ["DFT, for one domain at 0 K, from structures that the learned potential PET-MAD proposed. Each functional has its own relaxations. Against measurements, the static permittivity of stress-free cells in r²SCAN+rVV10 had errors of −31 to +145% (8 values) in HfO2 and its alloys and −11 to +27% (6 values) in ZrO2 and its alloys."], "members": [{"member": "n = 0 (Hf32O64)", "r²SCAN+rVV10": 17.3, "r²SCAN": 17.6, "PBEsol": 18.2, "LDA": 17.5, "HSE06": 17.0}, {"member": "n = 1 (Hf30InTaO64)", "r²SCAN+rVV10": 17.5, "r²SCAN": 17.9, "PBEsol": 18.5, "LDA": 17.7, "HSE06": 17.2}, {"member": "n = 2 (Hf28In2Ta2O64)", "r²SCAN+rVV10": 17.8, "r²SCAN": 18.2, "PBEsol": 18.8, "LDA": 18.0, "HSE06": 17.6}, {"member": "n = 4 (Hf24In4Ta4O64)", "r²SCAN+rVV10": 18.2, "r²SCAN": 18.6, "PBEsol": 19.3, "LDA": 18.4, "HSE06": 18.1}], "agreement": {"margin": 0.2, "all methods": {"on_each_member's_sign": {"agree": 4, "disagree": 0}, "on_each_pair's_order": {"agree": 5, "disagree": 0, "too_close_to_tell": 1}}, "r²SCAN against r²SCAN+rVV10": {"on_each_member's_sign": {"agree": 4, "disagree": 0}, "on_each_pair's_order": {"agree": 5, "disagree": 0, "too_close_to_tell": 1}, "mean_difference": 0.375, "mean_absolute_difference_as_percent_of_the_mean_size": 2.1, "mean_absolute_difference_in_changes_between_members_as_percent_of_their_mean_size": 10.0}, "PBEsol against r²SCAN+rVV10": {"on_each_member's_sign": {"agree": 4, "disagree": 0}, "on_each_pair's_order": {"agree": 5, "disagree": 0, "too_close_to_tell": 1}, "mean_difference": 1.0, "mean_absolute_difference_as_percent_of_the_mean_size": 5.6, "mean_absolute_difference_in_changes_between_members_as_percent_of_their_mean_size": 20.0}, "LDA against r²SCAN+rVV10": {"on_each_member's_sign": {"agree": 4, "disagree": 0}, "on_each_pair's_order": {"agree": 5, "disagree": 0, "too_close_to_tell": 1}, "mean_difference": 0.2, "mean_absolute_difference_as_percent_of_the_mean_size": 1.1, "mean_absolute_difference_in_changes_between_members_as_percent_of_their_mean_size": 0.0}, "HSE06 against r²SCAN+rVV10": {"on_each_member's_sign": {"agree": 4, "disagree": 0}, "on_each_pair's_order": {"agree": 5, "disagree": 0, "too_close_to_tell": 1}, "mean_difference": -0.225, "mean_absolute_difference_as_percent_of_the_mean_size": 1.3, "mean_absolute_difference_in_changes_between_members_as_percent_of_their_mean_size": 23.3}}}]}